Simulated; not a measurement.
{"formula": "Er4Rh7Ge6", "space_group": "Im-3m", "property": "Bader charges", "method": {"name": "r²SCAN, with Bader's analysis of the density", "program": "our DFT code", "known_error": "In our tests on ten compounds of lanthanides with 4f in the core, our DFT code's charge on the lanthanide was 0.03 to 0.08 e higher than VASP's, and no other element's differed by more."}, "notes": ["Sites are numbered by element in the order of the structure's list, and are given only where an element's atoms differ by 0.05 e or more.", "A Bader charge is not an oxidation state: in a salt it's usually smaller, and in an alloy it also counts how the atoms share the space.", "Our own script averages the atoms' charges, and gives any maximum of the density on a bond between two like atoms of a non-metal or metalloid to those atoms.", "Electrons between the atoms, as in an electride, count as an atom's unless the density has a maximum there.", "The remaining notes are on the crystal's structure and ground state.", "Er is calculated as trivalent, with its 4f electrons held in the core, so their moment and levels are left out. Its PAW file is pslibrary's, regenerated with an added f projector that was set by agreement with VASP."], "values": {"mean_charges_e": {"Er": 1.69, "Rh": -0.76, "Ge": -0.25}, "charges_of_unlike_sites_e": {"Rh1": -0.61, "Rh2": -0.78}, "mean_basin_volumes_Å3": {"Er": 14.2, "Rh": 18.2, "Ge": 17.0}}, "structure": {"cell": {"a": 8.298}, "sites": [["Er", "8c", 0.25, 0.25, 0.25], ["Rh", "2a", 0, 0, 0], ["Rh", "12d", 0.25, 0, 0.5], ["Ge", "12e", 0.3209, 0, 0]], "relaxed_in": "r²SCAN", "starting_structure": "a calculated one from the Materials Project"}, "ground_state": {"method": "r²SCAN", "program": "our DFT code", "energy_above_hull_meV_per_atom": 0, "magnetic_order_without_4f_moments": "none"}, "run_times": {"this_property": ["Our DFT code, r²SCAN single point with Bader charges (17 atoms, 7×7×7 k-mesh): 38 s on 4 vCPUs (AMD EPYC)."]}}